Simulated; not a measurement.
{"formula": "K2ThBr6", "space_group": "P2_1/c", "property": "refractive index and optical absorption", "method": {"name": "r²SCAN+rVV10 by independent particles, moved to HSE06's gap, without excitons, local fields, phonons or spin–orbit coupling", "program": "dft", "known_error": "In our tests on 54 crystals with direct gaps over 1.2 eV, it missed the refractive index measured below the gap by 3% on average, while Abbe numbers were about a quarter too high, and absorption near the edge was often only half the measured."}, "notes": ["The onsets rest on HSE06's gap, which is too narrow in such halides, and leave out excitons, which lower a real edge and so take back part of that error. In our tests on five, that gap lay from 1.5 eV under the measured edge of absorption to 0.3 above it.", "Coordinates of k are in the reciprocal axes of the conventional cell.", "The remaining notes are on the crystal's structure and ground state.", "The gap of a halide in r²SCAN+rVV10 is typically 25 to 35% too narrow, by our tests.", "With spin–orbit coupling a gap in r²SCAN+rVV10 is usually too narrow, so it needn't be nearer the real one than the gap without."], "caution": "Some of these results are doubtful; see the notes after them.", "values": {"refractive_index_at_long_wavelengths": 1.77, "electronic_permittivity": 3.12, "refractive_index_at_589_nm": 1.8, "refractive_index_at_589_nm_by_polarisation": {"at 4° from a": 1.79, "along b": 1.8, "nearly perpendicular to the ab plane": 1.81}, "birefringence_at_long_wavelengths": 0.01, "birefringence_at_589_nm": 0.011, "abbe_number": 32, "onset_of_direct_absorption_at_1_per_μm_eV": 5.73, "onset_above_band_gap_eV": 0.16, "onset_of_direct_absorption_at_10_per_μm_eV": 5.78, "direct_absorption_at_589_nm_per_μm": 0, "efficiency_of_an_ideal_solar_cell_0.5_μm_thick_by_direct_absorption_percent": 0.0}, "structure": {"cell": {"a": 7.381, "b": 8.23, "c": 12.637, "beta": 123.52}, "sites": [["K", "4e", 0.283, 0.0926, 0.7487], ["Th", "2a", 0, 0, 0], ["Br", "4e", 0.1511, 0.0272, 0.2596], ["Br", "4e", 0.2273, 0.7013, 0.051], ["Br", "4e", 0.3709, 0.1796, 0.0525]], "relaxed_in": "r²SCAN+rVV10", "starting_structure": "a calculated one from the Alexandria database"}, "ground_state": {"method": "r²SCAN+rVV10", "program": "dft", "energy_above_hull_meV_per_atom": 0, "magnetic_order": "none"}, "notes_on_the_results": {"notes": ["Every transition is moved up by 1.02 eV, which makes the least direct gap 5.57 eV, as in HSE06. That is also its band gap.", "The transition across r²SCAN+rVV10's least direct gap, at a point near k = (0.5, 0.28, 0), is forbidden or nearly so: its Kane energy 2|p|²/m is under 0.01 eV. The first transition at that point whose mean Kane energy is 1 eV or more lies 0.45 eV higher.", "The polarisations' onsets lie close together: their spread, from where one reaches 1 per μm to where all do, is 0.01 eV.", "Up to 13 eV, the mean ε₂, smoothed by 0.1 eV, has peaks of 4.9 at 6.6 eV, 2.6 at 8.1 eV and 5.3 at 9.5 eV.", "Spin–orbit coupling, which is left out, narrows the least direct gap by 0.10 eV, and may move the onsets by as much.", "The remaining notes are on the crystal's structure and ground state.", "The crystal's relaxation moved far from the starting structure."]}, "run_times": {"this_property": ["HSE06 single point with band energies (18 atoms, 12 k-points, bands at 9 k-points): 33 s on 16 vCPUs (Intel Xeon).", "r²SCAN+rVV10 single point with independent-particle optics (18 atoms, 36 k-points, 205 bands, k·p interpolation between the k-points): 40 s on 16 vCPUs (Intel Xeon).", "r²SCAN+rVV10 single point with independent-particle optics (18 atoms, 36 k-points, 1 k-point for the optics, 82 empty bands): 26 s on 16 vCPUs (Intel Xeon).", "Together these used 26 vCPU-minutes."]}}